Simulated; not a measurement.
{"formula": "Sc2Pd3Cu", "space_group": "P-3m1", "property": "Bader charges", "method": {"name": "r²SCAN, with Bader's analysis of the density", "program": "our DFT code", "known_error": "In our tests on over 100 crystals, our DFT code's and VASP's mean charges of an element differed by 0.01 e in the median, and by about 0.3 e at most, in perchlorates, where our DFT code's match a calculation with all the electrons."}, "notes": ["Sites are numbered by element in the order of the structure's list, and are given only where an element's atoms differ by 0.05 e or more.", "A Bader charge is not an oxidation state: in a salt it's usually smaller, and in an alloy it also counts how the atoms share the space.", "Our own script averages the atoms' charges, and gives any maximum of the density on a bond between two like atoms of a non-metal or metalloid to those atoms.", "Electrons between the atoms, as in an electride, count as an atom's unless the density has a maximum there."], "structure": {"cell": {"a": 4.508, "c": 11.021}, "sites": [["Sc", "1a", 0, 0, 0], ["Sc", "1b", 0, 0, 0.5], ["Sc", "2d", "1/3", "2/3", 0.1872], ["Pd", "2c", 0, 0, 0.253], ["Pd", "2d", "1/3", "2/3", 0.4273], ["Pd", "2d", "1/3", "2/3", 0.9179], ["Cu", "2d", "1/3", "2/3", 0.669]], "relaxed_in": "r²SCAN", "starting_structure": "a calculated one from the Alexandria database"}, "values": {"mean_charges_e": {"Sc": 1.63, "Pd": -1.07, "Cu": -0.06}, "charges_of_unlike_sites_e": {"Sc1": 1.6, "Sc2": 1.66, "Sc3": 1.62, "Pd1": -1.07, "Pd2": -0.84, "Pd3": -1.28}, "mean_basin_volumes_Å3": {"Sc": 10.2, "Pd": 20.9, "Cu": 13.7}}, "ground_state": {"method": "r²SCAN", "program": "our DFT code", "energy_above_hull_meV_per_atom": 61, "magnetic_order": "none"}, "run_times": {"this_property": ["Our DFT code, r²SCAN single point with Bader charges (12 atoms, 605 k-points): 41 s on 4 vCPUs (AMD EPYC)."]}}